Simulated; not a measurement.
{"material": "amorphous As₁₉Ge₆Se₇₅", "family": "infrared chalcogenide glasses", "design": {"base": "Se", "second": "As", "second_percent": 19, "third": "Ge", "third_percent": 6, "fourth": null, "fourth_percent": 0}, "nominal_atomic_percent": {"As": 19.0, "Ge": 6.0, "Se": 75.0}, "method": "One cell of this glass, which learned potentials quenched from the melt and DFT then relaxed. One cell's values scatter about the glass's. The melts were cooled under a load, which was chosen to bring six trial glasses near their measured densities. So fast a quench leaves more disorder than a real glass has, and the composition may really crystallise or unmix. VASP then calculated the cells in r²SCAN+rVV10 at one k-point, without spin. A cell counts as relaxed if no force is over 0.15 eV/Å. A learned potential proposes how the ions follow a strain or a field, and directions in which it slides are pinned. That can leave one cell's modulus a fifth too high. The moduli are Voigt's averages, an upper bound. Neighbours are counted within 0.4 Å of the sum of their covalent radii but not across four-membered rings, and their means are over the atoms. The mean bond length averages each kind of bond's median. The formation energy is from the elements' crystals and molecules, whose runs had their own cutoff and k-meshes, with no correction. The electrons' responses are plain r²SCAN's. The spectrum is of independent electrons on a finer mesh, with the empty bands raised by HSE06's shift. Tauc's line is fitted where α is 100,000 to 400,000 per cm. The index is at 1550 nm, from that spectrum alone. The index leaves out the defects' absorption, below the Tauc gap or under 0.25 eV in r²SCAN. A nearly gapless cell's index can be a fifth from the others'.", "check_against_measurements": {"summary": "Against measurements on chalcogenide films and glasses, this method's mean error, and its root-mean-square error in a change, were: density 3% low and 4% (32 cases, and 1 with no value); Young's modulus 14% low and 20% (32 cases); index 7% high and 11% (18 cases); dielectric constant κ 4% high and 24% (8 cases, and 2 with no value); Tauc gap 22% low and 29% (27 cases). Over amorphous materials of all sorts, they were 1% high and 2% for 50 bond lengths, and 1% high and 13% for 53 coordination numbers. Between like materials the Tauc gap did no better than predicting no change. There were too few cases to judge dielectric constant κ. No formation energy or thermal conductivity was compared.", "properties": {"density": {"bar": "met", "least_change_taken_as_resolved": "10%"}, "Young's modulus": {"bar": "missed, with an error in a change of 20%, against a bar of 13% and 44% for predicting no change", "least_change_taken_as_resolved": "22%"}, "refractive index": {"bar": "missed, with an error in a change of 11%, against a bar of 3.5% and 22% for predicting no change", "least_change_taken_as_resolved": "13%"}, "mean bond length": {"bar": "missed, with an error in a change of 2.7% among films, against a bar of 2% and 22% for predicting no change", "least_change_taken_as_resolved": "4%"}, "mean coordination number": {"bar": "missed, with an error in a change of 13% (15% among films), against a bar of 10% and 69% for predicting no change", "least_change_taken_as_resolved": "17%"}}, "failed": {"Tauc gap, between like materials": "an error in a change of 29%, against a bar of 9% and 24% for predicting no change"}}, "atoms_in_the_cell": {"As": 20, "Ge": 6, "Se": 77}, "density_g_per_cm3": 4.22, "youngs_modulus_gpa": 13.089, "mean_coordination": 2.311, "mean_bond_length_angstrom": 2.396, "formation_energy_ev_per_atom": -0.034, "static_dielectric_constant": 8.561, "refractive_index": 2.617, "tauc_gap_ev": 1.635, "bulk_modulus_gpa": 11.102, "shear_modulus_gpa": 5.021, "electronic_dielectric_constant": 6.72, "hse06_gap_between_levels_at_gamma_ev": 1.724, "failures": [], "structure_from_the_learned_potential": {"cubic_cell_side_angstrom": 14.536, "positions_angstrom": {"As": [[7.105, 7.591, 13.012], [1.504, 10.566, 4.789], [13.097, 9.465, 0.523], [6.937, 12.423, 4.293], [3.787, 0.369, 0.133], [0.534, 3.899, 11.9], [6.918, 10.141, 10.628], [7.888, 2.543, 10.12], [4.296, 6.808, 7.458], [9.868, 7.251, 4.678], [8.052, 3.247, 13.579], [6.182, 7.486, 3.182], [12.609, 2.922, 2.461], [3.411, 6.159, 10.649], [7.689, 9.903, 1.205], [10.555, 14.454, 11.27], [13.502, 14.285, 8.091], [9.677, 9.32, 7.359], [13.259, 6.917, 10.371], [7.322, 13.726, 10.588]], "Ge": [[12.385, 12.589, 0.46], [0.595, 11.433, 7.655], [4.55, 4.619, 4.837], [10.3, 4.922, 1.932], [7.456, 2.76, 6.552], [1.272, 1.334, 2.367]], "Se": [[10.46, 9.487, 9.626], [2.273, 13.764, 2.826], [8.414, 12.983, 8.549], [9.682, 3.253, 7.26], [13.496, 0.7, 2.285], [1.317, 12.756, 13.843], [10.344, 2.564, 1.669], [2.284, 4.009, 10.25], [2.241, 13.891, 5.202], [1.224, 8.175, 4.829], [10.371, 13.344, 1.549], [5.493, 12.405, 6.205], [4.013, 2.505, 3.903], [13.569, 1.871, 9.205], [13.115, 0.033, 13.782], [13.346, 2.805, 5.898], [13.786, 11.315, 1.921], [4.306, 6.03, 2.93], [0.865, 5.869, 13.228], [10.881, 7.29, 6.854], [9.904, 0.614, 4.824], [12.868, 13.722, 11.597], [12.036, 10.874, 13.402], [6.245, 9.797, 8.322], [7.47, 10.086, 4.705], [1.472, 13.058, 11.491], [5.772, 1.377, 1.158], [8.522, 6.933, 11.11], [10.987, 8.712, 1.613], [2.21, 2.191, 0.367], [10.437, 4.964, 4.304], [2.348, 7.922, 1.343], [10.304, 1.961, 12.214], [2.538, 10.282, 6.97], [7.596, 1.194, 4.73], [9.042, 12.78, 12.037], [0.747, 7.496, 11.54], [8.956, 4.489, 9.11], [6.773, 4.873, 5.586], [2.248, 0.766, 11.363], [10.188, 11.743, 3.205], [4.362, 0.793, 12.341], [5.275, 12.124, 2.598], [13.454, 3.821, 0.416], [10.246, 12.938, 5.365], [1.955, 9.296, 14.033], [5.351, 9.041, 4.831], [1.652, 2.851, 4.162], [6.722, 12.095, 0.767], [10.039, 0.107, 8.862], [6.144, 2.096, 8.389], [14.066, 10.466, 9.564], [10.279, 6.183, 12.476], [0.348, 3.068, 7.656], [11.745, 8.511, 3.853], [13.053, 4.59, 10.799], [5.363, 8.729, 11.796], [11.872, 11.314, 9.217], [5.63, 8.631, 1.116], [7.725, 8.033, 7.872], [13.3, 0.44, 5.759], [6.497, 3.65, 11.754], [0.39, 7.693, 2.702], [2.93, 5.048, 6.485], [3.111, 11.344, 14.324], [5.592, 12.133, 10.923], [6.814, 4.227, 0.909], [4.431, 14.459, 5.809], [8.373, 6.016, 1.05], [11.977, 7.743, 12.275], [7.54, 0.957, 14.185], [12.277, 5.853, 0.891], [13.879, 11.379, 5.653], [1.294, 13.647, 8.217], [5.327, 5.624, 9.271], [2.525, 7.548, 8.907], [8.536, 9.466, 13.52]]}}, "structure_relaxed_by_dft": {"cubic_cell_side_angstrom": 14.665, "positions_angstrom": {"As": [[7.315, 7.484, 12.889], [1.256, 10.595, 4.899], [13.195, 9.664, 0.548], [6.887, 12.38, 4.012], [3.945, 0.402, 0.178], [0.818, 4.054, 12.34], [7.051, 10.199, 10.672], [7.728, 2.594, 10.199], [4.22, 7.002, 7.571], [10.026, 7.275, 4.558], [8.172, 3.322, 13.656], [6.248, 7.15, 3.069], [12.91, 2.859, 2.612], [3.543, 6.343, 10.846], [7.758, 9.605, 1.092], [10.524, 14.552, 11.34], [13.663, 14.256, 8.466], [9.854, 9.375, 7.34], [13.468, 6.943, 10.697], [7.295, 13.789, 10.52]], "Ge": [[12.304, 12.736, 0.504], [0.568, 11.349, 7.902], [4.471, 4.654, 5.006], [10.663, 4.93, 1.874], [7.131, 2.763, 6.65], [1.481, 1.352, 2.449]], "Se": [[10.601, 9.474, 9.631], [2.561, 13.946, 2.916], [8.522, 12.997, 8.571], [9.44, 2.993, 7.186], [13.841, 0.663, 2.337], [1.209, 12.931, 13.946], [10.811, 2.619, 1.361], [2.482, 4.168, 10.589], [2.105, 13.874, 5.261], [1.058, 8.214, 4.768], [10.174, 13.117, 1.598], [5.378, 12.137, 5.909], [4.016, 2.396, 4.408], [13.85, 1.734, 9.524], [13.079, 0.051, 13.968], [13.15, 2.525, 6.263], [13.761, 11.543, 1.979], [4.124, 6.047, 3.092], [1.035, 6.096, 13.582], [10.927, 7.28, 6.786], [8.707, 1.65, 3.587], [12.793, 13.832, 11.819], [12.064, 11.036, 13.529], [6.375, 9.883, 8.368], [7.616, 10.121, 4.611], [1.452, 13.309, 11.629], [5.972, 1.339, 1.167], [8.644, 7.052, 10.869], [11.117, 8.833, 1.57], [2.431, 2.264, 0.48], [10.625, 4.967, 4.26], [2.732, 8.539, 1.635], [10.263, 1.969, 12.198], [2.452, 10.237, 6.99], [6.891, 1.058, 5.006], [8.997, 12.899, 12.081], [0.806, 7.644, 11.819], [8.903, 4.37, 9.023], [6.694, 4.948, 5.755], [2.357, 0.829, 11.55], [10.649, 13.06, 3.857], [4.5, 0.708, 12.471], [5.273, 11.871, 2.328], [14.041, 4.001, 0.818], [10.561, 0.681, 4.625], [2.449, 9.458, 14.19], [5.596, 8.897, 4.621], [1.668, 2.876, 4.247], [6.722, 11.717, 0.494], [10.032, 0.075, 8.929], [5.867, 2.191, 8.55], [14.182, 10.54, 9.9], [10.407, 6.016, 12.024], [0.197, 2.96, 7.767], [11.858, 8.662, 3.825], [13.418, 4.599, 11.25], [5.549, 8.807, 11.926], [12.011, 11.347, 9.413], [5.779, 8.21, 0.92], [7.824, 8.149, 7.767], [13.438, 0.182, 6.11], [6.557, 3.887, 11.895], [0.531, 7.979, 2.502], [2.865, 5.2, 6.65], [3.166, 11.692, 14.335], [5.634, 12.139, 10.892], [7.166, 4.299, 1.008], [4.246, 14.144, 6.208], [8.805, 6.031, 0.909], [11.982, 7.701, 12.459], [7.623, 1.019, 14.181], [12.669, 5.959, 1.07], [13.815, 11.299, 6.019], [1.318, 13.576, 8.332], [5.37, 5.849, 9.333], [2.5, 7.693, 9.126], [8.79, 9.276, 13.576]]}}, "run_times": ["melt and quench on a learned NEP in LAMMPS, and an anneal on PET-MAD-S 1.6, 6 runs (97 to 103 atoms): 1,059 to 1,240 s each on 4 vCPUs (AMD EPYC).", "r²SCAN+rVV10 relaxation in VASP, 6 runs (97 to 103 atoms): 717 to 1,673 s each on 16 vCPUs (AMD EPYC, Intel Xeon).", "r²SCAN response to a field in VASP, 4 runs (97 to 103 atoms): 935 to 3,895 s each on 16 vCPUs (AMD EPYC, Intel Xeon).", "r²SCAN+rVV10 force constants in VASP, 4 runs (97 to 103 atoms): 486 to 1,471 s each on 16 vCPUs (AMD EPYC, Intel Xeon).", "r²SCAN+rVV10 elastic constants in VASP, 6 runs (97 to 103 atoms): 593 to 1,098 s each on 16 vCPUs (AMD EPYC, Intel Xeon).", "HSE06 levels in VASP, 4 runs (97 to 103 atoms): 169 to 239 s each on 16 vCPUs (AMD EPYC, Intel Xeon).", "r²SCAN optical spectrum in VASP, 4 runs (97 to 103 atoms): 418 to 599 s each on 16 vCPUs (AMD EPYC, Intel Xeon)."]}